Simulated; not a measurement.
{"formula": "Ni12AlB5", "space_group": "Immm", "property": "Bader charges", "method": {"name": "r²SCAN, with Bader's analysis of the density", "program": "our DFT code", "known_error": "In our tests on over 100 crystals, our DFT code's and VASP's mean charges of an element differed by 0.01 e in the median, and by about 0.3 e at most, in perchlorates, where our DFT code's match a calculation with all the electrons."}, "notes": ["Sites are numbered by element in the order of the structure's list, and are given only where an element's atoms differ by 0.05 e or more.", "A Bader charge is not an oxidation state: in a salt it's usually smaller, and in an alloy it also counts how the atoms share the space.", "Our own script averages the atoms' charges, and gives any maximum of the density on a bond between two like atoms of a non-metal or metalloid to those atoms.", "Electrons between the atoms, as in an electride, count as an atom's unless the density has a maximum there."], "values": {"mean_charges_e": {"Ni": -0.09, "Al": 2.03, "B": -0.18}, "charges_of_unlike_sites_e": {"Ni1": -0.18, "Ni2": -0.12, "Ni3": 0.02, "B1": -0.11, "B2": -0.17, "B3": -0.24}, "mean_basin_volumes_Å3": {"Ni": 10.5, "Al": 4.8, "B": 6.8}}, "structure": {"cell": {"a": 6.622, "b": 6.647, "c": 7.477}, "sites": [["Ni", "8l", 0, 0.186, 0.2741], ["Ni", "8m", 0.3118, 0, 0.1759], ["Ni", "8n", 0.2148, 0.3161, 0], ["Al", "2a", 0, 0, 0], ["B", "2c", 0.5, 0.5, 0], ["B", "4h", 0, 0.3496, 0.5], ["B", "4j", 0.5, 0, 0.3811]], "relaxed_in": "r²SCAN", "starting_structure": "a calculated one from the Alexandria database"}, "ground_state": {"method": "r²SCAN", "program": "our DFT code", "energy_above_hull_meV_per_atom": 52, "magnetic_order": "none"}, "run_times": {"this_property": ["Our DFT code, r²SCAN single point with Bader charges (18 atoms, 576 k-points): 27 s on 16 vCPUs (AMD EPYC)."]}}